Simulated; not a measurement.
{"formula": "Ba0.25Ca0.75WO4", "space_group": "I4_1/a", "property": "random alloy", "of": {"alloy": "Ba1-xCaxWO4", "x": 0.75}, "method": {"name": "r²SCAN on a special quasirandom cell of 120 atoms, at 0 K and without the entropy of mixing; the gap is HSE06's without spin–orbit coupling, self-consistent on one k-point, plus what a dense mesh adds in the end members, and with degenerate band edges averaged", "program": "The DFT code, and icet 4.0 for the arrangement", "known_error": "In our tests on 35 oxides of early transition metals to which it gave over 4 eV, HSE06's gap was always wider than the measured one, mostly an edge of absorption, by 1.0 eV on average; in 15 alloys, mostly of tetrahedral semiconductors, its bowing was 0.2 eV off on average."}, "notes": ["A point with no name holds a band edge of an end member, and in the alloy may lie on a valley's slope.", "The gap with spin–orbit coupling is HSE06's, less the 0.04 eV that the coupling takes from the end members' gaps in r²SCAN, in proportion.", "In our tests two codes' mixing energies differed by up to 1.3 meV per atom, which here would be 0.04 eV in the interaction parameter.", "The distances are means over each shared site's 8 nearest atoms.", "The formation energy is relative to bcc Ba, fcc Ca, bcc W and O₂ molecules.", "Coordinates of k are in the reciprocal axes of the conventional cell."], "structure": {"origin_choice": 2, "cell": {"a": 5.342, "c": 11.712}, "sites": [[{"Ba": 0.25, "Ca": 0.75}, "4a", 0, 0.25, 0.125], ["W", "4b", 0, 0.25, 0.625], ["O", "16f", 0.146, 0.0121, 0.7086]], "relaxed_in": "r²SCAN", "starting_structure": "one between the relaxed BaWO4 and CaWO4, both begun in the structure of BaWO4, which is a calculated one from the Materials Project"}, "values": {"band_gap_eV": 5.84, "band_gap_with_spin_orbit_eV": 5.8, "gap_type": "direct", "valence_top_at": "Γ", "conduction_bottom_at": "Γ", "gaps_to_the_conduction_edge_at_other_points_eV": {"zone-boundary point k = (0, 0, 1)": 5.98, "near k = (0.4, 0.37, 1)": 6.04, "near k = (0.3, 0.06, 1)": 6.13}, "bowing_at_this_x_eV": 0.17, "end_members_gaps_in_this_structure_eV": {"BaWO4": 6.34, "CaWO4": 5.71}, "mixing_energy_meV_per_atom": 20.5, "interaction_parameter_eV_per_shared_site": 0.655, "formation_energy_eV_per_atom": -2.855, "density_g_per_cm3": 6.2, "volume_Å3_per_atom": 13.93, "volume_above_vegards_law_percent": 0.3, "mean_nearest_neighbour_distances_Å": {"Ba–O": 2.68, "Ca–O": 2.49}}, "ground_state": {"method": "r²SCAN", "program": "dft", "energy_above_hull_meV_per_atom": 20}, "notes_on_the_results": {"notes": ["The structure is the supercell's average, in BaWO4's symmetry, and the atoms lie up to 0.27 Å from its sites. A learned potential took the relaxation's first steps, and DFT finished it."]}, "run_times": {"this_property": ["r²SCAN single point, 3 runs (12 atoms): from 7 s (32 k-points) to 8 s (45 k-points, spin-polarised) on 4 vCPUs (AMD EPYC), summing to 23 s.", "r²SCAN relaxation, 2 runs (12 atoms): 11 s (32 k-points, 5 steps) and 13 s (45 k-points, 7 steps) on 4 vCPUs (AMD EPYC).", "r²SCAN relaxation (12 atoms, 180 k-points, 2 steps): 6 s on 16 vCPUs (AMD EPYC).", "r²SCAN single point with band energies (12 atoms, 45 k-points, bands at 85 k-points): 4 s on 16 vCPUs (AMD EPYC).", "r²SCAN single point with band energies (12 atoms, 45 k-points, bands at 10 k-points): 8 s on 4 vCPUs (AMD EPYC).", "r²SCAN+SOC single point with band energies (12 atoms, 32 k-points, bands at 10 k-points): 6 s on 16 vCPUs (AMD EPYC).", "The learned potential PET-MAD, first guess at the structure, which DFT may not use (12 atoms): 16 s on 4 vCPUs (AMD EPYC).", "r²SCAN single point, 4 runs (12 atoms): from 11 s (80 k-points) to 24 s (60 k-points, spin-polarised) on 4 vCPUs (Intel Xeon), summing to 68 s.", "r²SCAN relaxation, 2 runs (12 atoms, 6 steps): 21 s (32 k-points) and 31 s (60 k-points) on 4 vCPUs (Intel Xeon).", "r²SCAN relaxation, 2 runs: 12 s (12 atoms, 245 k-points, 2 steps) and 2.3 min (120 atoms, 2×2×2 k-mesh, 4 steps) on 16 vCPUs (Intel Xeon).", "r²SCAN single point with band energies, 2 runs: 6 s (12 atoms, 60 k-points, bands at 123 k-points) and 2.5 min (120 atoms, 1 k-point, bands at 10 k-points) on 16 vCPUs (Intel Xeon).", "r²SCAN single point with band energies, 3 runs (12 atoms): from 9 s (10 k-points, bands at 6 k-points) to 18 s (60 k-points, bands at 19 k-points) on 4 vCPUs (Intel Xeon), summing to 37 s.", "The learned potential PET-MAD, relaxations of the shaken end members, with the choice of their supercell (120 atoms): 41 s on 4 vCPUs (Intel Xeon).", "HSE06 single point with band energies, 4 runs (12 atoms, bands at 6 k-points): from 10 s (10 k-points) to 23 s (32 k-points) on 16 vCPUs, summing to 65 s.", "icet and the learned potential PET-MAD, search for a special quasirandom structure, and its relaxation to start DFT from (120 atoms): 93 s on 4 vCPUs (AMD EPYC).", "r²SCAN+SOC single point with band energies, 2 runs (12 atoms, 10 k-points, bands at 6 k-points): 26 to 32 s each on 4 vCPUs (Intel Xeon).", "HSE06 single point with unfolded bands (120 atoms, 1 k-point, bands at 6 k-points): 43 min on 16 vCPUs (AMD EPYC).", "Together these used 14 vCPU-hours.", "Of these, the runs added for a random alloy's supercell (methods run: r²SCAN, a learned potential, HSE06, r²SCAN+SOC) used 14 vCPU-hours.", "A calculation may also rest on runs that weren't added for it.", "Its runs, timed or not, include those on its pure end members."]}}